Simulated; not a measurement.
{"formula": "Sr2Ru2Ga3", "space_group": "C2/m", "property": "relaxed structure and formation energy", "method": {"name": "r²SCAN", "program": "dft", "known_error": "On alloys and other crystals with few anions or none in our tests, it missed measured formation enthalpies by 0.05 eV per atom and volumes by 1.5% on average. Its competing phases and elements may have used any of our builds. Put on one zero, their energies agreed within 0.13 meV per atom in nine of ten, but about one magnetic run in fifty ended in another state."}, "notes": ["A learned potential took the relaxation's first steps, and DFT finished it. No distortion of lower symmetry was looked for, except any that an order of spins or orbitals brings, so the crystal may be unstable against one.", "The hull is built from a list of measured and predicted phases of these elements, in the same method. Most of those were relaxed by a learned potential and then loosely by DFT, which in a few left the potential's cell as it was.", "In our tests the cohesive energies of 22 transition metals missed by 0.4 eV per atom on average, and a compound carries its elements' errors in proportion.", "The states at the Fermi level are averaged over about 0.1 eV.", "A label such as Ga1 counts that element's sites, in the structure's order.", "The formation energy is relative to fcc Sr (ferromagnetic in r²SCAN, unlike the real metal; the moments lower that metal by about 8 meV per Sr atom), hcp Ru and α-Ga.", "Our list of phases has no other structure of this formula, so none was compared."], "structure": {"cell": {"a": 11.188, "b": 3.962, "c": 7.748, "beta": 118.67}, "sites": [["Sr", "4i", 0.3616, 0, 0.2383], ["Ru", "4i", 0.3785, 0, 0.794], ["Ga", "2a", 0, 0, 0], ["Ga", "4i", 0.1625, 0, 0.4401]], "relaxed_in": "r²SCAN", "before_relaxation": {"source": "a calculated one from the Alexandria database", "space_group": "C2/m", "cell": {"a": 11.256, "b": 3.991, "c": 7.775, "beta": 118.25}, "sites": [["Sr", "4i", 0.3616, 0, 0.2373], ["Ru", "4i", 0.3761, 0, 0.7933], ["Ga", "2a", 0, 0, 0], ["Ga", "4i", 0.1602, 0, 0.4395]]}}, "values": {"formation_energy_eV_per_atom": -0.33, "energy_above_hull_meV_per_atom": 71, "cohesive_energy_eV_per_atom": 3.86, "band_gap_eV": 0.0, "states_at_fermi_level_per_eV_per_atom": 0.57, "unenhanced_sommerfeld_coefficient_mJ_per_K2_per_mol_of_atoms": 1.33, "density_g_per_cm3": 6.46, "volume_Å3_per_atom": 21.52, "magnetic_order": "none", "dimensions_of_bonding": 3, "is_polar": false, "nearest_neighbours_Å": {"Ru–Ga": 2.5, "Sr–Ru": 3.04}, "neighbours": {"Sr": "4 Ru (1 at 3.04, 2 at 3.25 and 1 at 3.54 Å), 8 Ga at 3.28 to 3.56 Å and 5 Sr (1 at 3.74, 2 at 3.87 and 2 at 3.96 Å)", "Ru": "5 Ga (2 at 2.50, 2 at 2.57 and 1 at 2.65 Å), 4 Sr (1 at 3.04, 2 at 3.25 and 1 at 3.54 Å) and 1 Ru at 3.04 Å", "Ga1": "4 Ru at 2.50 Å, 2 Ga at 3.00 Å and 6 Sr (4 at 3.53 and 2 at 3.55 Å)", "Ga2": "3 Ru (2 at 2.57 and 1 at 2.65 Å), 3 Ga (2 at 2.62 and 1 at 3.00 Å) and 5 Sr (1 at 3.28, 2 at 3.29 and 2 at 3.56 Å)"}, "lowest_mixture_of_other_formulas": [{"formula": "SrGa2", "space_group": "P6/mmm", "share_of_atoms": 0.476, "formation_energy_eV_per_atom": -0.602, "structure_is_from": "the Materials Project"}, {"formula": "Ru", "share_of_atoms": 0.286}, {"formula": "Sr8Ga7", "space_group": "P2_13", "share_of_atoms": 0.238, "formation_energy_eV_per_atom": -0.481, "structure_is_from": "the Materials Project"}], "energy_above_that_mixture_meV_per_atom": 71}, "notes_on_the_results": {"notes": ["Weak moments appear on a coarse mesh of k-points, but not on the finest."]}, "run_times": {"relaxation_and_ground_state": ["The learned potential PET-MAD, first guess at the structure, which DFT may not use (7 atoms): 14 s on 4 vCPUs (AMD EPYC).", "r²SCAN single point, 7 runs (7 atoms): from 6 s (240 k-points, light settings) to 45 s (240 k-points, spin-polarised, light settings) on 4 vCPUs, summing to 2.5 min.", "r²SCAN single point, 7 runs: from 6 s (7 atoms, 675 k-points) to 23 s (14 atoms, 120 k-points, spin-polarised, light settings) on 16 vCPUs, summing to 1.7 min.", "r²SCAN relaxation, 2 runs (7 atoms, 240 k-points, spin-polarised, 7 steps): 21 to 38 s each on 16 vCPUs.", "r²SCAN single point with band energies (7 atoms, 288 k-points, bands at 424 k-points): 7 s on 16 vCPUs (AMD EPYC).", "Together these used 55 vCPU-minutes."]}}